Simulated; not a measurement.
{"formula": "LaZn", "space_group": "Pnma", "property": "orbital make-up of the electronic states", "method": {"name": "r²SCAN, with Löwdin's projections of the states", "program": "our DFT code", "known_error": "In our tests on 61 crystals, our DFT code and VASP agreed within 0.05 eV on a centre and 1 point on a share nine times in ten, but another choice of orbitals often changes a share by 10 to 60% of itself, and typically moves a centre by 0.1 eV, or by 0.3 for an early metal's d and 0.7 for a metal's p."}, "notes": ["Our DFT code projects the states on free atoms' orbitals, made orthogonal by Löwdin's method, and our own script averages over energy, so counts and shares are approximate.", "A shell's centre is the mean energy of the middle 80% of its filled states, over all its element's atoms, and its marks are the means around their 10% and 90% points. Its count includes its share of the bonds, so a formally empty shell has one too.", "In our tests against measurement (in arXiv:1505.05245 and arXiv:2007.11150), r²SCAN put the d states of Zn and Cd 1.6 to 3.2 eV too high.", "Energies are from the Fermi level, and states are counted down to −12 eV, or −17 for La 5d and Zn 3d. A shell may have gaps between its marks, so its centre is a mean and needn't be a level. Weight in a distant band can pull a mark far out, and the centre too.", "Densities of states are of both spins, and are converged to about 5%, except beside narrow peaks and in dips. Those at the Fermi level are averaged over about 0.1 eV, so beside a steep edge they take in its tail.", "The rest of the states lies in shells that aren't named, such as most elements' outer s, or in no orbital, as between the atoms. Most metals' empty p shells aren't projected on, so their neighbours' counts and shares take in part of that weight.", "The d shell of La is wide enough to take in part of the neighbours' states, so its weight in the filled states and at the Fermi level can be too high.", "The f shell of La is empty in the free atom, so its count is mixed in from other states, and its weight in the filled states and at the Fermi level depends much on the projection."], "structure": {"cell": {"a": 6.793, "b": 4.7, "c": 6.599}, "sites": [["La", "4c", 0.1413, 0.25, 0.1392], ["Zn", "4c", 0.0567, 0.25, 0.606]], "relaxed_in": "r²SCAN", "starting_structure": "a calculated one from the Open Quantum Materials Database"}, "values": {"filled_shells": {"La 5d": {"electrons_per_atom": 2.7, "centre_eV": -1.33, "lower_mark_eV": -4.4, "upper_mark_eV": -0.2}, "La 4f": {"electrons_per_atom": 0.1, "centre_eV": -0.9, "lower_mark_eV": -4.1, "upper_mark_eV": -0.1}, "Zn 3d": {"electrons_per_atom": 9.9, "centre_eV": -7.19, "lower_mark_eV": -7.4, "upper_mark_eV": -7.0}}, "states_at_the_fermi_level_per_eV_per_atom": 0.59, "mean_states_per_eV_per_atom_in_ranges_from_the_fermi_level": {"−1.5 to 0 eV": 0.88, "−0.3 to 0 eV": 0.91, "0 to 0.3 eV": 0.66, "0 to 1.5 eV": 0.98}, "shares_at_the_fermi_level_percent": {"La 5d": 65, "La 4f": 7, "Zn 3d": 1, "the rest": 27}, "states_at_the_fermi_level_per_eV_per_atom_of_its_element": {"La 5d": 0.77, "La 4f": 0.083, "Zn 3d": 0.009}}, "ground_state": {"method": "r²SCAN", "program": "our DFT code", "energy_above_hull_meV_per_atom": 31, "magnetic_order": "none"}, "notes_on_the_results": {"notes": ["Within 1.5 eV of the Fermi level the density of states, per eV and atom and averaged over about 0.1 eV, is highest (1.37) at +1.35 eV. Within 1.5 eV of the Fermi level it is lowest (0.53) at +0.05 eV.", "The remaining notes are on the crystal's structure and ground state.", "The crystal lies 31 meV per atom above another structure of this formula, a measured one (COD 9008827) in space group Pm-3m."]}, "run_times": {"this_property": ["Our DFT code, r²SCAN single point with density of states (8 atoms, 288 k-points, 1,400-point k-mesh for the density of states): 55 s on 16 vCPUs (Intel Xeon)."]}}